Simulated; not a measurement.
{"formula": "Sr4Ti3TaO12", "space_group": "Im-3m", "property": "magnetic moments under pressure", "method": {"name": "r²SCAN+U (U = 1.4 eV on Ti), from cells of slightly less and more volume with the shape and atoms relaxed, at 0 K", "program": "dft", "known_error": "In our tests of r²SCAN on three strongly magnetic metals, the net moment's fall with pressure was within 12% of the measured one in two of them, but three times too small in YFe₂, and in 29 crystals whose d ln m/d ln V was 1 or more, another meta-GGA found no magnetic order in half, and typically differed by a factor of two in the rest."}, "notes": ["The values leave out spin–orbit coupling.", "The remaining notes are on the crystal's structure and ground state.", "r²SCAN+U can choose the wrong magnetic order, or give one to a crystal that really has none."], "caution": "Some of these results are doubtful; see the notes after them.", "values": {"log_moment_slope_with_log_volume": null, "hydrostatic_bulk_modulus_GPa": 186}, "structure": {"cell": {"a": 7.894}, "sites": [["Sr", "8c", 0.25, 0.25, 0.25], ["Ti", "6b", 0, 0.5, 0.5], ["Ta", "2a", 0, 0, 0], ["O", "12d", 0.25, 0, 0.5], ["O", "12e", 0.2496, 0, 0]], "relaxed_in": "r²SCAN+U (U = 1.4 eV on Ti)", "starting_structure": "a guess, made by putting other elements into another crystal's structure, and relaxing or resizing it with learned potentials"}, "ground_state": {"method": "r²SCAN+U", "program": "dft", "energy_above_hull_meV_per_atom": 3, "magnetic_order": "ferromagnetic"}, "notes_on_the_results": {"notes": ["With 2% less and more volume (steps of 0.02 in ln V), and the shape and atoms relaxed, in the same magnetic order, the pressure changes by +3.87 and −3.55 GPa, which is a bulk modulus of 186 GPa.", "The integral of the spin density's size, which is 0.07 μB per atom, changes by −6.86% when squeezed and by +3.91% when stretched. Those make no single slope, as where the spin state changes. The squeezed side alone gives a d ln m/d ln V of 3.43 and the stretched side 1.95, and neither counts as a result.", "The remaining notes are on the crystal's structure and ground state.", "The ground state's Fermi level lies about 0.6 eV above a gap of about 2.5 eV, with 1 electron between them for every 20 atoms.", "The crystal comes out as a metal with its U, which suits insulators: a U favours moments, and an order of charges or orbitals that would open a gap can be missed."]}, "run_times": {"this_property": ["r²SCAN+U relaxation in a fixed cell, 3 runs (20 atoms, 8×8×8 k-mesh, spin-polarised, 3 steps): 18 to 28 s each on 16 vCPUs, summing to 68 s."]}}